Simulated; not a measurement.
{"formula": "PdAu6In", "space_group": "P-6m2", "property": "plasma frequency and Fermi velocity", "method": {"name": "r²SCAN", "program": "The DFT code and BoltzTraP2 26.3.1", "known_error": "In our tests on 28 metals, its plasma frequencies missed the measured ones by 13% in the median and were mostly too high, most of all in the magnets Fe and FeSn, at 1.7 and 2.6 times the measured."}, "notes": ["BoltzTraP2 interpolated the bands from 784 irreducible k-points. The sums over the Fermi surface are at 300 K, without spin–orbit coupling. The plasma frequency is Drude's, unscreened. All electrons are taken to have one mean free path λ, which isn't calculated. Correlations that make electrons heavier are left out."], "values": {"plasma_frequency_eV": 6.7, "rms_fermi_velocity_1e5_m_per_s": 9.89, "resistivity_times_mean_free_path_1e-16_ohm_m2": 11.2, "lowest_plasma_frequency_eV": 6.46, "highest_plasma_frequency_eV": 7.15, "resistivity_times_mean_free_path_along_best_axis_1e-16_ohm_m2": 10.3, "resistivity_times_mean_free_path_along_worst_axis_1e-16_ohm_m2": 11.7}, "structure": {"cell": {"a": 5.805, "c": 4.811}, "sites": [["Pd", "1a", 0, 0, 0], ["Au", "3j", 0.5009, 0.4991, 0], ["Au", "3k", 0.8353, 0.1647, 0.5], ["In", "1d", "1/3", "2/3", 0.5]], "relaxed_in": "r²SCAN", "starting_structure": "a calculated one from the Alexandria database"}, "ground_state": {"method": "r²SCAN", "program": "dft", "energy_above_hull_meV_per_atom": 40, "magnetic_order": "none"}, "notes_on_the_results": {"notes": ["The plasma frequency is 6.46 eV in the ab plane and 7.15 along c, with a root mean square of 6.70. On their own k-mesh, these sums have 0.31 states per eV and atom at the Fermi level.", "The resistivity times λ is 11.7 × 10⁻¹⁶ Ω m² in the ab plane and 10.3 along c, with a harmonic mean of 11.2.", "The remaining notes are on the crystal's structure and ground state.", "Another structure of this formula, one from Alexandria in space group Amm2, lies 19 meV per atom below the crystal."]}, "run_times": {"this_property": ["r²SCAN single point with band energies, 2 runs (8 atoms, 392 k-points): 37 s (bands at 60 k-points) and 60 s (bands at 152 k-points) on 4 vCPUs (Intel Xeon).", "r²SCAN single point with band energies, 5 runs (8 atoms, 392 k-points): from 12 s (bands at 320 k-points) to 23 s (bands at 784 k-points) on 16 vCPUs, summing to 84 s.", "BoltzTraP2, band interpolation and Boltzmann transport, 4 runs (8 atoms, 5 bands): from 18 s (152 irreducible k-points) to 27 s (784 irreducible k-points) on 4 vCPUs (AMD EPYC), summing to 86 s.", "Together these used 35 vCPU-minutes."]}}